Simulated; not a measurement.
{"formula": "Nb3CoC", "space_group": "Cmcm", "property": "magnetic ground state among collinear orders", "method": {"name": "r²SCAN", "program": "dft", "known_error": "On metals of V to Ni other than oxides and halides in our tests, it told rightly whether a magnet has a net moment or is an antiferromagnet in 82 of 96, made strong magnets' net moments 14% too large on average, and gave moments to 13 of 22 that have no magnetic order. Its competing phases and elements may have used any of our builds. Put on one zero, their energies agreed within 0.13 meV per atom in nine of ten, but about one magnetic run in fifty ended in another state."}, "notes": ["The moments are spins alone, and a site's is that within a sphere whose radius is about 0.4 of its atom's shortest bond.", "A label such as Nb1 counts that element's sites, in the structure's order.", "r²SCAN puts the magnetic metals Cr, Fe and Co too low in energy beside many of their compounds, so one that has been made can seem unstable, most of all where that element is among its competing phases.", "Plain r²SCAN's moments in the antiferromagnetic metals that we tested were about right where the measured ones are large, but 1 to 2 μB too high where those are about 2 μB or less. Plain r²SCAN also gives moments, small or large, to many metals that have no magnetic order."], "caution": "Some of these results are doubtful; see the notes after them.", "structure": {"cell": {"a": 3.158, "b": 10.682, "c": 8.435}, "sites": [["Nb", "4c", 0, 0.0596, 0.25], ["Nb", "8f", 0, 0.3662, 0.0568], ["Co", "4c", 0, 0.7459, 0.25], ["C", "4a", 0, 0, 0]], "relaxed_in": "r²SCAN", "starting_structure": "a calculated one from the Alexandria database"}, "values": {"magnetic_order": "antiferromagnetic", "kind_of_order_is_decided_in_this_method": true, "net_moment_μB_per_formula_unit": 0.0, "site_moments_μB": {"Nb1": [0.04, -0.04], "Nb2": [0.05, -0.05], "Co": [1.35, -1.35]}, "list_of_orders": [{"order": "the ground state's order (spins opposed in none of the Co–Co pairs at 3.16 Å, none at 4.51 Å and all at 5.56 Å)", "energy_meV_per_magnetic_atom": -16.6}, {"order": "parallel spins", "energy_meV_per_magnetic_atom": 0}, {"order": "spins opposed in none of the Co–Co pairs at 3.16 Å, half at 4.51 Å and all at 5.56 Å", "energy_meV_per_magnetic_atom": 3.7}, {"order": "spins opposed in none of the Co–Co pairs at 3.16 Å, half at 4.51 Å and none at 5.56 Å", "energy_meV_per_magnetic_atom": 11.2}, {"order": "spins opposed in all of the Co–Co pairs at 3.16 Å, half at 4.51 Å and half at 5.56 Å", "energy_meV_per_magnetic_atom": 33}]}, "ground_state": {"method": "r²SCAN", "program": "dft", "energy_above_hull_meV_per_atom": 49}, "notes_on_the_results": {"notes": ["By their coarse meshes of k-points, the list's energies can be several meV off.", "Spins are parallel out to 4.50 Å, and opposed in all of the Co–Co pairs at 5.57 Å and in none at 6.32 Å. The spins form alternating (010) layers, 5.3 Å apart.", "This is the lowest state found from 11 collinear starts. The list's distances and energies, per Co, are from rougher runs with fewer k-points, on the structure relaxed from parallel spins. With the two compared states relaxed and with the full k-points, this state lies 18.0 meV per Co below parallel spins. The list leaves out further states, from +16.4 up."]}}